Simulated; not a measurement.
{"formula": "RbYPuBr6", "space_group": "P-31c", "property": "relaxed structure and formation energy", "method": {"name": "r²SCAN+rVV10", "program": "dft", "known_error": "On compounds of Pa to Cm in our tests, with or without rVV10, it missed over 50 measured formation enthalpies by 0.07 to 0.08 eV per atom and 147 volumes by 2.2% on average."}, "notes": ["A learned potential took the relaxation's first steps, and DFT finished it. No distortion of lower symmetry was looked for, except any that an order of spins or orbitals brings, so the crystal may be unstable against one.", "The values with spin–orbit coupling rest on a further run, with no atom moved and the spins started along c. All the others leave it out. With Pa to Cm we haven't tested the coupling's effect on the formation energy against measurement, and it can differ much between functionals and between programs.", "The hull is built from a list of measured and predicted phases of these elements, in the same method. Most of those were relaxed by a learned potential and then loosely by DFT, which in a few left the potential's cell as it was.", "In our tests the cohesive energies of 22 transition metals missed by 0.4 eV per atom on average, and a compound carries its elements' errors in proportion.", "In our tests the cohesive energies of Th to Cm missed by up to 1 eV per atom.", "The density takes Pu's mass number as 244.", "Our list of phases has no other structure of this formula, so none was compared.", "A partly filled 5f shell has several states in r²SCAN, and a calculation can end in one that is up to 0.1 eV per atom above the lowest, with another gap and another ranking of the magnetic orders.", "The moments on plutonium are the spins alone, without the orbital moment, which opposes the spin and is usually as large or larger. The real moments on plutonium, and their order, may be quite different, or they may vanish. With five 5f electrons plutonium's real moment is about 1 μB at most, and with six it is zero, so a larger spin here doesn't mean a larger real moment.", "Plutonium has no stable isotope, so this crystal is radioactive.", "Its two gaps alone don't show whether spin–orbit coupling has inverted the bands.", "With spin–orbit coupling a gap in r²SCAN+rVV10 is usually too narrow, unless the bands are inverted, so it needn't be nearer the real one than the gap without.", "r²SCAN+rVV10 can choose the wrong magnetic order, or give one to a crystal that really has none."], "caution": "Some of these results are doubtful; see the notes after them.", "structure": {"cell": {"a": 7.543, "c": 13.962}, "sites": [["Rb", "2b", 0, 0, 0], ["Y", "2c", "1/3", "2/3", 0.25], ["Pu", "2d", "2/3", "1/3", 0.25], ["Br", "12i", 0.0184, 0.3819, 0.132]], "relaxed_in": "r²SCAN+rVV10", "before_relaxation": {"source": "a calculated one from the Alexandria database", "space_group": "P-31c", "cell": {"a": 7.516, "c": 15.298}, "sites": [["Rb", "2b", 0, 0, 0], ["Y", "2c", "1/3", "2/3", 0.25], ["Pu", "2d", "2/3", "1/3", 0.25], ["Br", "12i", 0.0158, 0.3755, 0.1412]]}}, "values": {"formation_energy_eV_per_atom": -1.986, "energy_above_hull_meV_per_atom": 38, "cohesive_energy_eV_per_atom": 3.96, "band_gap_eV": 0.6, "gap_is_direct": true, "least_direct_gap_eV": 0.6, "density_g_per_cm3": 4.33, "volume_Å3_per_atom": 38.22, "magnetic_order": "ferromagnetic", "kind_of_order_is_decided_in_this_method": false, "net_moment_μB_per_formula_unit": 6.0, "formation_energy_with_spin_orbit_eV_per_atom": -1.947, "band_gap_with_spin_orbit_eV": 0.35, "dimensions_of_bonding": 3, "is_polar": false, "nearest_neighbours_Å": {"Y–Br": 2.81, "Pu–Br": 2.99, "Rb–Br": 3.36}, "neighbours": {"Rb": "6 Br at 3.36 Å [RbBr₆ octahedron]", "Y": "6 Br at 2.81 Å [YBr₆ octahedron, angles 86 to 97°]", "Pu": "6 Br at 2.99 Å [PuBr₆ octahedron, angles 79 to 97°]", "Br": "1 Y at 2.81 Å, 1 Pu at 2.99 Å and 1 Rb at 3.36 Å"}, "lowest_mixture_of_other_formulas": [{"formula": "RbY2Br7", "space_group": "Pnma", "share_of_atoms": 0.37, "formation_energy_eV_per_atom": -2.134, "structure_is_by_analogy": true}, {"formula": "Pu3Br7", "space_group": "P6_3mc", "share_of_atoms": 0.318, "formation_energy_eV_per_atom": -1.907, "structure_is_from": "Alexandria"}, {"formula": "Rb2YBr5", "space_group": "Pnma", "share_of_atoms": 0.296, "formation_energy_eV_per_atom": -2.122, "structure_is_by_analogy": true}, {"formula": "Pu", "share_of_atoms": 0.016}], "energy_above_that_mixture_meV_per_atom": 38}, "notes_on_the_results": {"notes": ["Through its 6 Br, Y shares edges with 3 Pu. Through its 6 Br, Pu shares edges with 3 Y. That count leaves out Rb.", "The formation energy is relative to bcc Rb, hcp Y (ferromagnetic in r²SCAN+rVV10, unlike the real metal; the moments lower that metal by about 40 meV per Y atom), distorted δ-Pu (not its usual form, antiferromagnetic in r²SCAN+rVV10, unlike the real metal) and solid Br₂.", "The magnetic order is undecided, since the lowest states are too close to rank with confidence. The spins lie 7.5 Å or more apart and hardly couple, so they would be paramagnetic at all but the lowest temperatures.", "The band gap is direct, at M. Both edges of the gap belong to the majority spin. The valence bands are as high at Γ, to within 0.01 eV. r²SCAN puts the filled 5f levels of plutonium too high and the empty ones too low, so the real gap may be much wider than r²SCAN's, as it was by 1.5 to 2 eV in our tests of three dioxides."]}, "run_times": {"relaxation_and_ground_state": ["The learned potential PET-OMat, first guess at the structure, which DFT may not use (18 atoms): 5 s on 4 vCPUs (AMD EPYC).", "r²SCAN+rVV10 single point (18 atoms, 18 k-points, spin-polarised): 1.8 min on 4 vCPUs (Intel Xeon).", "r²SCAN+rVV10 single point, 14 runs (spin-polarised): from 27 s (18 atoms, 48 k-points, light settings) to 99 s (36 atoms, 24 k-points, light settings) on 16 vCPUs (Intel Xeon), summing to 14 min.", "r²SCAN+rVV10 relaxation, 6 runs (spin-polarised): from 70 s (18 atoms, 48 k-points, 2 steps) to 13 min (36 atoms, 16 k-points, 11 steps) on 16 vCPUs (Intel Xeon), summing to 27 min.", "r²SCAN+rVV10 single point with band energies, 3 runs (18 atoms, spin-polarised): from 44 s (32 k-points, bands at 8 k-points) to 90 s (75 k-points, bands at 34 k-points) on 16 vCPUs (Intel Xeon), summing to 3.6 min.", "r²SCAN+rVV10+SOC single point with band energies, 2 runs (18 atoms, 32 k-points): 5.6 min (bands at 8 k-points) and 21 min (with a search for the band edges over many further k-points) on 16 vCPUs (Intel Xeon).", "Together these used 19 vCPU-hours."]}}